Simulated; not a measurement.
{"formula": "Na6H5F", "space_group": "C2/m", "property": "electric field gradients and quadrupole couplings", "method": {"name": "r²SCAN", "program": "dft", "known_error": "In our tests on 74 crystals, 83 quadrupole couplings of various elements lay typically 10% from the measured ones, and within 25% four times in five, though small ones can be far off."}, "notes": ["The gradients are for atoms at rest. Vzz is the tensor's principal value of largest size. A coupling is the size of eQVzz/h, for the isotope's tabulated quadrupole moment Q (Stone, IAEA, INDC(NDS)-0833, 2021). A site's number counts its element's sites in the structure's order.", "Our tests had no ²H.", "The remaining notes are on the crystal's structure and ground state.", "The gap in r²SCAN is typically 20 to 30% too narrow, by our tests."], "caution": "Some of these results are doubtful; see the notes after them.", "structure": {"cell": {"a": 5.822, "b": 10.082, "c": 5.822, "beta": 109.52}, "sites": [["Na", "4i", 0.2544, 0, 0.7454], ["Na", "8j", 0.2467, 0.336, 0.7485], ["H", "2a", 0, 0, 0], ["H", "4g", 0, 0.3338, 0], ["H", "4h", 0, 0.1668, 0.5], ["F", "2d", 0, 0.5, 0.5]], "relaxed_in": "r²SCAN", "starting_structure": "a calculated one from the Alexandria database"}, "values": {"sites": {"Na1": {"Vzz_1e21_V_per_m2": -0.021, "asymmetry": 0.35, "Vzz_axis": "along b", "isotope": "23Na", "quadrupole_coupling_size_MHz": 0.053, "highest_NQR_line_MHz": 0.027}, "Na2": {"Vzz_1e21_V_per_m2": 0.02, "asymmetry": 0.66, "Vzz_axis": "at 27° to its shortest bond (to F)", "isotope": "23Na", "quadrupole_coupling_size_MHz": 0.051, "highest_NQR_line_MHz": 0.027}, "H1": {"Vzz_1e21_V_per_m2": -0.023, "asymmetry": 0.84, "isotope": "2H", "quadrupole_coupling_size_MHz": 0.0016, "highest_NQR_line_MHz": 0.0015}, "H2": {"Vzz_1e21_V_per_m2": 0.013, "asymmetry": 0.26, "isotope": "2H", "quadrupole_coupling_size_MHz": 0.0009, "highest_NQR_line_MHz": 0.0007}, "H3": {"Vzz_1e21_V_per_m2": -0.01, "asymmetry": 0.33, "isotope": "2H", "quadrupole_coupling_size_MHz": 0.0007, "highest_NQR_line_MHz": 0.0006}, "F": {"Vzz_1e21_V_per_m2": 0.027, "asymmetry": 0.88}}}, "ground_state": {"method": "r²SCAN", "program": "dft", "energy_above_hull_meV_per_atom": 4, "magnetic_order": "none"}, "notes_on_the_results": {"notes": ["Where the asymmetry is near 1, Vzz's sign and axis say little."]}, "run_times": {"this_property": ["r²SCAN single point with electric field gradients (12 atoms, 252 k-points): 18 s on 4 vCPUs (Intel Xeon)."]}}